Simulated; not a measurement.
{"formula": "Cs3K2NpF9", "space_group": "P-3m1", "property": "band gap", "method": {"name": "HSE06, without phonons or spin–orbit coupling", "program": "dft", "known_error": "We have no test on such magnets, and in our tests on four magnetic dioxides of actinides HSE06 missed the measured gap by 0.3 eV on average."}, "notes": ["HSE06 with spin–orbit coupling isn't set up here for magnets.", "Spin–orbit coupling, which is left out, splits a partly filled f shell, and may change this gap markedly.", "The remaining notes are on the crystal's structure and ground state.", "A partly filled 5f shell has several states in r²SCAN, and a calculation can end in one that is up to 0.1 eV per atom above the lowest, with another gap and another ranking of the magnetic orders.", "The ground state's moments on neptunium are the spins alone, without the orbital moments that spin–orbit coupling brings. The real moments on neptunium, and their order, may be quite different, or they may vanish.", "r²SCAN puts the filled 5f levels of neptunium too high and the empty ones too low, so the real gap may be much wider than r²SCAN's, as it was by 1.5 to 2 eV in our tests of three dioxides.", "r²SCAN can choose the wrong magnetic order, or give one to a crystal that really has none."], "caution": "Some of these results are doubtful; see the notes after them.", "structure": {"cell": {"a": 6.808, "c": 8.612}, "sites": [["Cs", "1a", 0, 0, 0], ["Cs", "2d", "1/3", "2/3", 0.2438], ["K", "2d", "1/3", "2/3", 0.8174], ["Np", "1b", 0, 0, 0.5], ["F", "3e", 0.5, 0, 0], ["F", "6i", 0.147, 0.853, 0.651]], "relaxed_in": "r²SCAN", "starting_structure": "a calculated one from the Alexandria database"}, "values": {"band_gap_eV": 4.19, "gap_type": "direct", "valence_top_at": "L", "conduction_bottom_at": "L", "least_direct_gap_eV": 4.19, "band_gap_with_spin_orbit_eV": null}, "ground_state": {"method": "r²SCAN", "program": "dft", "energy_above_hull_meV_per_atom": 40, "band_gap_eV": 1.76, "magnetic_order": "ferromagnetic", "kind_of_order_is_decided_in_this_method": false}, "notes_on_the_results": {"notes": ["Both edges belong to the majority spin.", "The valence bands are as high at M, to within 0.01 eV.", "The conduction bands are as low at A, to within 0.01 eV.", "HSE06's state is the lower of two that were found with the d or f orbitals filled differently, by 77 meV per atom.", "The remaining notes are on the crystal's structure and ground state.", "The magnetic order is undecided, since the states that were compared may fill their orbitals differently.", "An earlier run with moments ended about 14 meV per atom below the ground state that is given, in a state of the electrons that the final runs didn't find again. So the crystal's energy is probably too high by about that, and the differences between its magnetic orders are in doubt."]}, "run_times": {"this_property": ["HSE06 single point with band energies, 2 runs (15 atoms, 18 k-points, bands at 2 k-points, spin-polarised): 52 s to 2.2 min each on 16 vCPUs.", "PBEsol+U single point, 2 runs (15 atoms, 9 k-points, spin-polarised): 7 to 10 s each on 4 vCPUs (Intel Xeon).", "PBEsol+U search for the lowest filling of the orbitals (15 atoms, 9 k-points, spin-polarised, light settings): 1.8 min on 4 vCPUs (Intel Xeon).", "Together these used 57 vCPU-minutes."]}}